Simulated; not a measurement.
{"formula": "Y2Pd2Zn15", "space_group": "R-3m", "property": "Bader charges", "method": {"name": "r²SCAN, with Bader's analysis of the density", "program": "our DFT code", "known_error": "In our tests on over 100 crystals, our DFT code's and VASP's mean charges of an element differed by 0.01 e in the median, and by about 0.3 e at most, in perchlorates, where our DFT code's match a calculation with all the electrons."}, "notes": ["Sites are numbered by element in the order of the structure's list, and are given only where an element's atoms differ by 0.05 e or more.", "A Bader charge is not an oxidation state: in a salt it's usually smaller, and in an alloy it also counts how the atoms share the space.", "Our own script averages the atoms' charges, and gives any maximum of the density on a bond between two like atoms of a non-metal or metalloid to those atoms.", "Electrons between the atoms, as in an electride, count as an atom's unless the density has a maximum there."], "structure": {"cell": {"a": 8.898, "c": 12.893}, "sites": [["Y", "6c", 0, 0, 0.3384], ["Pd", "6c", 0, 0, 0.1099], ["Zn", "9d", 0.5, 0, 0.5], ["Zn", "18f", 0.2888, 0, 0], ["Zn", "18h", 0.1636, 0.8364, 0.4862]], "relaxed_in": "r²SCAN", "starting_structure": "a calculated one from the Alexandria database"}, "values": {"mean_charges_e": {"Y": 1.68, "Pd": -0.67, "Zn": -0.13}, "charges_of_unlike_sites_e": {"Zn1": -0.02, "Zn2": -0.14, "Zn3": -0.19}, "mean_basin_volumes_Å3": {"Y": 16.2, "Pd": 18.6, "Zn": 15.0}}, "ground_state": {"method": "r²SCAN", "program": "our DFT code", "energy_above_hull_meV_per_atom": 6, "magnetic_order": "none"}, "run_times": {"this_property": ["Our DFT code, r²SCAN single point with Bader charges (19 atoms, 400 k-points): 32 s on 16 vCPUs (Intel Xeon)."]}}